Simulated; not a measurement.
{"formula": "BaCo2Sn2O7", "space_group": "C2/m", "property": "effective masses", "method": {"name": "r²SCAN+U without spin–orbit coupling or phonons, as the bare bands' conductivity masses, averaged over each edge's carriers at 300 K", "program": "The DFT code and BoltzTraP2 26.3.1"}, "notes": ["A carrier's mass is the harmonic mean over directions.", "The distance to the next band is the least at one k-point, among the states within 0.1 eV of the edge.", "The moments are held in their order, which a real crystal may have lost at 300 K. Another order, even of nearly the same energy, can halve or double a heavy mass.", "These masses can depend strongly on the U, and with the same U two codes differed by a quarter in one of our tests. Real carriers in such a crystal may hop as small polarons, which are left out.", "The remaining notes are on the crystal's structure and ground state.", "In our tests on oxides, the gap in r²SCAN with a U missed measured ones by 0.5 eV on average, and was about as often too wide as too narrow.", "r²SCAN+U can choose the wrong magnetic order, or give one to a crystal that really has none.", "With a U, an order of the d orbitals can distort a crystal far more than it really does."], "caution": "Some of these results are doubtful; see the notes after them.", "values": {"electron_mass_mₑ": 0.3, "electron_masses_by_direction_mₑ": {"along a": 0.28, "along b": 0.28, "normal to the ab plane": 0.37}, "electron_density_of_states_mass_mₑ": 0.3, "effective_density_of_conduction_states_at_300_K_per_cm3": 4.1e+18, "distance_to_the_next_conduction_band_of_its_spin_eV": 1.64, "hole_mass_mₑ": 7.5, "hole_masses_by_direction_mₑ": {"at 13° from c": 4.6, "along b": 8.4, "at 13° from the normal to the bc plane": 16}, "hole_density_of_states_mass_mₑ": 6.5, "effective_density_of_valence_states_at_300_K_per_cm3": 4.2e+20, "distance_to_the_next_valence_band_of_its_spin_eV": 0.06}, "structure": {"cell": {"a": 5.888, "b": 5.899, "c": 9.079, "beta": 108.89}, "sites": [["Ba", "2a", 0, 0, 0], ["Co", "4h", 0, 0.2476, 0.5], ["Sn", "4i", 0.3827, 0, 0.7651], ["O", "2b", 0, 0.5, 0], ["O", "4i", 0.2668, 0, 0.5269], ["O", "8j", 0.1266, 0.2485, 0.7565]], "relaxed_in": "r²SCAN+U (U = 2.3 eV on Co)", "starting_structure": "a calculated one from the Alexandria database"}, "ground_state": {"method": "r²SCAN+U", "program": "dft", "energy_above_hull_meV_per_atom": 49, "magnetic_order": "antiferromagnetic"}, "notes_on_the_results": {"notes": ["The magnetic cell is twice as large as the crystal's primitive cell. That folds the bands, so the next band can be the same one, brought from another wavevector.", "The remaining notes are on the crystal's structure and ground state.", "The crystal's structure is within 0.1 Å of space group I4/mmm.", "The crystal's relaxation began in space group I4/mmm with 12 atoms in the primitive cell, and didn't keep that symmetry."], "on_the_method": {"known_error": "We have no test on magnets or on bands as narrow as its holes', whose masses depend strongly on the functional and the U, and whose real carriers often hop as small polarons."}}, "run_times": {"this_property": ["r²SCAN+U single point with band energies, 6 runs (24 atoms, 144 k-points, spin-polarised): from 26 s (bands at 63 k-points) to 1.7 min (bands at 320 k-points) on 16 vCPUs (AMD EPYC), summing to 6.7 min.", "BoltzTraP2, band interpolation and Boltzmann transport (24 atoms, 10 bands, 502 irreducible k-points): 37 s on 4 vCPUs (AMD EPYC).", "Together these used 1.8 vCPU-hours."]}}